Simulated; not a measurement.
{"property": "XPS core-level shifts at a defect", "host": "4H-SiC", "formula": "SiC", "space_group": "P6_3mc", "defect": "F on a site of C next to Si on a site of C", "symbol": "F_C–Si_C(+3)", "charge": 3, "series": ["Core-level shifts of F in 4H-SiC", "Core-level shifts of the host's atoms around a guest on a site of C next to Si on a site of C in 4H-SiC"], "method": "Every value is calculated by DFT, and not measured, in the plane-wave PAW program VASP 6.6.1. The cell has 160 sites, on a lattice from r²SCAN in our DFT code, with one mean-value k-point, a cutoff of 410 eV and the PAW files C, F and Si_GW. The start is the lowest state of this charge in an earlier search of many sites, shapes and spins, in r²SCAN and HSE06. Its relaxation is in the meta-GGA r²SCAN, as a closed shell. That state's bonds, charges and core levels are used to choose at most three atoms, within 5.5 Å of the defect. On that structure, r²SCAN, the screened hybrid HSE06 and the GGA PBEsol give each one's binding energy as the difference of two total energies (ΔSCF), without and with a whole core hole. Its electron leaves the cell, the valence electrons relax, and the atoms and the other core electrons are held. The hole has no spin, and there is no spin–orbit coupling. Such an energy holds a constant of the PAW file, so only its shift is given, from a reference in the same supercell. Our own code aligns each cell with the perfect one by its far atoms' core levels, and takes out the potential of a charged defect's images, as Kumagai and Oba's point charges (Phys. Rev. B 89, 195205) in the crystal's calculated static permittivity. Bader charges are from critic2, with the smooth valence density summed in the whole density's basins, so they can differ from all-electron ones. The warm-ups start from neutral atoms' density, which in a charged cell draws a harmless warning from VASP's mixer (BRMIX).", "definitions": "A positive shift is to a higher binding energy. It's that between two peaks of one sample, with one Fermi level, in the limit of few defects. A defect that moves the Fermi level also moves all the peaks together, which isn't counted. A charged defect's own potential is counted, with no screening by free carriers or by a nearby defect of the other sign. The initial-state part is from the Kohn–Sham core level in the ground state, and the screening part is the rest, which is negative where the electrons screen the hole better than at the reference. The final state is the one that an SCF with a closed shell reached, and there are no satellites, widths or intensities. Few atoms lie beside a dilute defect, so a shift doesn't show that its peak could be seen. A small v is a vacancy.", "lab_check": "This method missed its lab check, whose mark was a mean miss of 25%. On 36 shifts of a host's atom with one or two known bonds changed, r²SCAN's mean miss was 0.63 eV, or 56% of the measured shifts' mean size (59% in HSE06 and 52% in PBEsol). Of the 34 that were measured at 0.3 eV or more, it gave 33 the right sign and 1 almost no shift, but it gave the smaller shift of Si–H in silicon the wrong sign. All are lines of O, C, Si, Ge or As, so no metal's line was checked, and none was measured at a lone defect in a bulk crystal. They are of the same bond at a surface, at an interface or in a film, where its strain, screening and charge differ. Our shift was too large in 13 of the 14 where our defect was charged (mostly O–H), and too small in 15 of the 22 where it was neutral. On 6 shifts between two forms of a guest, mostly in heavily doped or implanted samples, r²SCAN's mean miss was 2.55 eV (89%), with every sign right. Most of that miss is from two shifts in SiO₂ between forms of opposite charge, which it made about 2.5 times too large.", "known_error": "In our tests in r²SCAN, a cell about twice as large moved 35 shifts at 16 charged defects by a mean 0.02 eV (1.5% of their mean size) and at most 0.08, and 12 shifts at 6 neutral ones by a mean 0.04 eV (6%) and at most 0.15, at a deep defect in silicon. A cutoff of 600 eV with harder PAW files for the light elements moved 20 shifts by a mean 0.01 eV (0.7%). Like atoms' core levels in the perfect cells differ by up to 0.04 eV, and mostly by under 0.01, so a shift of under 0.1 eV means little. Searching 61 defects again, with three times the random moves, found a lower state at 7 of their 183 stable charges (4%).", "notes": ["In our tests on a few gas molecules, the frozen core of this PAW file for Si made Si 2p shifts about 10% larger than all-electron ΔSCF's in PySCF with bonds to F or Cl, and about 20% with bonds to O."], "lines": [{"line": "F 1s", "atom": "F1", "which": "the defect's own F", "neighbours_in_r²SCAN": "2 Si at 1.81 to 1.99 Å", "against": "the line of F_C(+1) in the same crystal", "shift_eV": {"r²SCAN": 1.09, "HSE06": 1.13, "PBEsol": 0.99}, "agreement_between_methods": "The three methods agree on the sign. They span 0.14 eV, or 13% of their mean size.", "parts_in_r²SCAN_eV": {"initial_state": 1.41, "screening": -0.32}, "alignment_and_images_included_in_r²SCAN_eV": 0.69, "reference_sites_in_r²SCAN": [{"neighbours": "2 Si at 1.79 to 1.80 Å", "Bader_charge_e": -0.99}]}, {"line": "Si 2p", "atom": "Si2", "which": "part of the defect itself, on no site of Si's own or sharing one", "neighbours_in_r²SCAN": "4 Si at 2.13 to 2.20 Å", "against": "the mean line of Si's sites in the perfect crystal", "shift_eV": {"r²SCAN": -1.68, "HSE06": -1.63, "PBEsol": -1.41}, "agreement_between_methods": "The three methods agree on the sign. They span 0.27 eV, or 17% of their mean size.", "parts_in_r²SCAN_eV": {"initial_state": -1.39, "screening": -0.29}, "alignment_and_images_included_in_r²SCAN_eV": 1.03, "reference_sites_in_r²SCAN": [{"share": 0.5, "neighbours": "4 C at 1.88 to 1.89 Å", "Bader_charge_e": 2.74, "shift_from_the_mean_eV": -0.02}, {"share": 0.5, "neighbours": "4 C at 1.89 to 1.90 Å", "Bader_charge_e": 2.73, "shift_from_the_mean_eV": 0.02}]}, {"line": "C 1s", "atom": "C18", "which": "of the C at and around the defect, the one with the largest initial-state shift, which is on or near a site of its own, 3.1 Å from the nearest part of the defect", "neighbours_in_r²SCAN": "4 Si at 1.81 to 1.92 Å", "against": "the line of C on the same kind of site in the perfect crystal", "shift_eV": {"r²SCAN": 1.48, "HSE06": 1.5, "PBEsol": 1.42}, "shift_from_the_mean_line_of_all_its_sites_eV": {"r²SCAN": 1.46, "HSE06": 1.47, "PBEsol": 1.4}, "agreement_between_methods": "The three methods agree on the sign. They span 0.08 eV, or 5% of their mean size.", "parts_in_r²SCAN_eV": {"initial_state": 1.52, "screening": -0.04}, "alignment_and_images_included_in_r²SCAN_eV": 0.97, "reference_sites_in_r²SCAN": [{"is_this_atom's": true, "share": 0.5, "neighbours": "4 Si at 1.88 to 1.90 Å", "Bader_charge_e": -2.73, "shift_from_the_mean_eV": -0.03}, {"share": 0.5, "neighbours": "4 Si at 1.89 Å", "Bader_charge_e": -2.73, "shift_from_the_mean_eV": 0.03}]}], "structure_in_r²SCAN": {"shape": "One F lies 0.36 Å from a 4-fold site of C, with 2 Si at 1.81 to 1.99 Å. One Si lies on a 4-fold site of C, with 4 Si at 2.13 to 2.20 Å. Those two atoms are 3.21 Å apart. The site of C that holds F is of kind 2 of 2, which has 4 Si at 1.89 Å in the perfect crystal. The site of C that holds Si is of kind 2 of 2, which has 4 Si at 1.89 Å in the perfect crystal.", "largest_force_eV_per_Å": 0.03, "triplet_above_the_closed_shell_at_this_structure_and_k_point_eV": 1.7, "nearest_and_most_shifted_atoms": {"columns": "atom, x, y and z (Å from the defect's middle), and initial-state shift (eV; C 1s, F 1s and Si 2p) from its own site in the perfect crystal, or for one of the defect's own atoms from its reference", "rows": ["F1 0.944 1.294 0.121 +1.41", "Si2 -0.943 -1.294 -0.120 -1.39", "Si3 2.371 2.266 0.662 +2.06", "Si4 0.861 -0.593 0.758 +1.63", "Si5 -2.699 -0.377 0.699 +0.54", "Si6 -0.914 -1.407 -2.262 +0.59", "Si7 -0.895 -3.350 0.664 +0.51", "Si8 -1.248 2.348 0.719 +2.01", "Si9 0.619 1.279 -2.478 +2.03", "C10 3.726 1.269 -0.050 +1.17", "C11 2.180 2.171 2.483 +1.17", "C12 2.145 3.930 -0.056 +1.22", "C13 2.264 -1.392 -0.053 +1.31", "Si14 0.641 1.296 3.128 +1.30", "C15 0.679 -0.484 2.556 +1.31", "C16 -2.519 1.336 -0.061 +1.48", "C17 2.182 0.380 -2.581 +1.43", "C18 -0.928 2.167 2.495 +1.52", "C19 -0.912 3.941 -0.061 +1.47"]}, "references": {"F_C(+1)": "One F lies 0.86 Å from a 4-fold site of C, with 2 Si at 1.79 to 1.80 Å. The site of C that holds F is of kind 2 of 2, which has 4 Si at 1.89 Å in the perfect crystal."}, "primitive_cell_Å": ["3.0779 0.0000 0.0000", "-1.5390 2.6655 0.0000", "0.0000 0.0000 10.0772"], "supercell_matrix": [[0, 4, 0], [2, -1, -1], [-5, -2, 0]], "nearest_image_Å": 12.3}, "run_times": ["r²SCAN relaxation in VASP, with core levels and a triplet's single point, 2 runs (160 atoms): 561 to 634 s each on 16 vCPUs (AMD EPYC).", "r²SCAN relaxation of the perfect cell in VASP, with core levels and Bader charges (160 atoms): 369 s on 16 vCPUs (AMD EPYC).", "r²SCAN single point in VASP, and its Bader charges in critic2, 3 runs (160 atoms): 179 to 283 s each on 16 vCPUs (AMD EPYC).", "r²SCAN single points without a core hole and with each, in VASP, from a semilocal warm-up, 4 runs (160 atoms): 379 to 752 s each on 16 vCPUs (AMD EPYC, Intel Xeon).", "HSE06 single point without a core hole, in VASP, from a semilocal warm-up, 3 runs (160 atoms): 336 to 761 s each on 16 vCPUs (AMD EPYC, Intel Xeon).", "HSE06 single point with a core hole, in VASP, from a semilocal warm-up, 8 runs (160 atoms): 397 to 755 s each on 16 vCPUs (AMD EPYC, Intel Xeon).", "PBEsol single points without a core hole and with each, in VASP, from a semilocal warm-up, 4 runs (160 atoms): 191 to 320 s each on 16 vCPUs (AMD EPYC, Intel Xeon).", "PBEsol single point without a core hole, in VASP, from a semilocal warm-up (160 atoms): 72 s on 16 vCPUs (AMD EPYC)."]}